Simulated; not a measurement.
{"material": "amorphous Hf₉₅Si₅ oxide", "nominal_atomic_percent": {"Hf": 31.67, "O": 66.67, "Si": 1.67}, "how_its_cells_were_made": "The learned potential PET-MAD-S 1.6 cooled 6 melts of about 99 atoms (starting temperature 4400 to 4500 K) at 96 to 98 K/ps, with its pressure corrected to DFT's, to 45% of their starting temperature, and then to 300 K in a few ps. VASP, in r²SCAN+rVV10 without spin, then relaxed each glass's atoms and volume at 0 K. Springs kept the hot anions from pairing. So fast a quench leaves more disorder than a real glass has, and the composition may really crystallise or unmix.", "cell": "Number 6 of 6. One cell's values scatter about the glass's.", "atoms_in_the_cell": {"Hf": 31, "O": 66, "Si": 2}, "structure": {"method": "A learned potential's quench, last relaxed in r²SCAN+rVV10 by our DFT code.", "cubic_cell_side_angstrom": 10.653, "positions_angstrom": {"Hf": [[4.94, 0.89, 1.42], [4.39, 8.75, 3.98], [2.24, 1.3, 4.24], [1.28, 10.23, 7.05], [0.83, 3.27, 7.79], [8.0, 7.83, 4.96], [2.42, 9.6, 1.64], [6.36, 2.64, 3.87], [5.89, 5.82, 2.85], [8.62, 9.93, 7.88], [1.8, 6.44, 2.47], [8.24, 4.33, 6.88], [4.26, 6.95, 0.22], [1.09, 8.22, 9.6], [3.84, 8.14, 7.7], [8.9, 7.17, 1.37], [10.51, 0.85, 9.98], [3.34, 5.12, 8.35], [4.01, 2.48, 6.55], [0.23, 8.98, 3.89], [6.97, 6.92, 7.98], [3.61, 5.11, 5.07], [9.1, 1.5, 5.48], [8.09, 10.58, 2.17], [6.85, 1.86, 9.32], [0.88, 6.36, 6.23], [3.2, 1.07, 9.34], [5.71, 10.4, 6.44], [10.55, 4.83, 10.44], [10.54, 1.97, 2.56], [3.02, 3.62, 1.2]], "O": [[6.56, 10.47, 8.6], [10.13, 5.17, 6.83], [4.56, 4.41, 6.75], [7.63, 0.33, 6.32], [8.65, 1.57, 3.42], [7.74, 3.11, 5.24], [3.66, 5.54, 2.26], [3.73, 4.9, 10.37], [8.02, 5.4, 8.54], [2.71, 9.74, 8.53], [10.15, 7.53, 5.1], [10.56, 7.35, 2.45], [5.06, 6.38, 8.56], [9.7, 2.72, 6.94], [1.29, 4.93, 1.19], [5.35, 1.49, 5.27], [9.57, 0.87, 1.14], [1.79, 2.62, 2.64], [7.58, 8.36, 9.44], [2.18, 2.17, 0.1], [8.3, 8.24, 6.91], [10.35, 6.96, 10.37], [4.61, 2.72, 2.1], [9.71, 3.57, 1.64], [4.72, 6.81, 4.29], [3.85, 9.41, 5.89], [4.43, 8.44, 1.96], [7.5, 2.78, 0.3], [5.99, 6.34, 0.94], [6.29, 9.09, 4.66], [1.23, 5.0, 8.92], [8.7, 0.92, 9.18], [0.26, 1.85, 4.56], [0.92, 0.03, 2.69], [1.18, 1.21, 8.44], [4.97, 8.62, 9.84], [7.18, 4.13, 2.5], [1.73, 5.83, 4.38], [3.12, 6.61, 6.58], [5.74, 8.5, 7.24], [10.02, 10.62, 6.52], [10.4, 3.01, 9.61], [8.9, 9.51, 3.79], [6.57, 10.41, 0.5], [3.61, 0.1, 3.07], [1.97, 4.48, 6.57], [8.55, 5.31, 0.51], [2.32, 1.32, 6.29], [3.59, 10.54, 0.35], [1.06, 9.91, 0.15], [7.36, 6.09, 6.02], [3.23, 3.06, 4.73], [6.92, 3.03, 7.85], [3.03, 2.99, 8.35], [5.36, 4.35, 4.18], [7.68, 6.86, 3.12], [8.59, 9.0, 1.12], [2.25, 7.69, 0.8], [1.41, 10.01, 5.08], [10.41, 9.68, 8.82], [6.37, 0.81, 2.82], [4.57, 0.9, 7.71], [2.81, 7.1, 9.18], [2.2, 8.31, 3.36], [4.99, 1.81, 10.19], [1.09, 8.07, 7.4]], "Si": [[6.39, 9.39, 9.86], [8.15, 3.9, 1.23]]}}, "density": {"method": "The volume that VASP's r²SCAN+rVV10 gave after the learned potential's quench.", "known_error": "It was 4% from the measured density (root mean square) in 45 oxide glasses and dense films.", "g_per_cm3": 9.13}, "thermal_conductivity": {"method": "Calculated by the harmonic theory of Allen and Feldman, in r²SCAN+rVV10 without spin, by our plane-wave PAW DFT code. That relaxed the cell's atoms again at its volume, to 0.003 eV/Å, and found its force constants by perturbation theory, at 500 eV and Γ. They were interpolated to 4×4×4 wavevectors, with the long-ranged forces of the Born charges. A mode's diffusivity sums its couplings to the others by the heat flux, and we gave that sum's delta function a Gaussian's standard deviation of 1.2 meV, which is four spacings of the lower half of the modes. The modes have Bose–Einstein statistics, and the structure is frozen at every temperature. Anharmonicity, the long free paths of sound waves, any electrons' heat and a film's interfaces are left out.", "known_error": "It usually reads low, and it failed its check on films. For about 55 bulk oxide glasses at room temperature, it gave a median 0.8 of the measured value, and 0.65 to 1.1 for eight in ten. About a quarter of those were measured as diffusivities, which we multiplied by our own heat capacities. For 19 oxide and nitride films the median was 0.8 too, but that range was 0.5 to 1.6, and it predicted the changes between one laboratory's films no better than assuming none. In–Zn and In–Ga–Zn oxides read 0.45 to 0.75, and no oxide of Hf or Zr could be checked. Other temperatures are nearly unchecked, and the cold values can be much lower still, as Si₃N₄'s was at 100 K.", "at_300_k_w_per_m_k": 0.865, "along_x_y_and_z_at_300_k_w_per_m_k": [0.845, 0.85, 0.9], "by_temperature_w_per_m_k": {"100 K": 0.423, "150 K": 0.584, "200 K": 0.708, "250 K": 0.799, "300 K": 0.865, "400 K": 0.949, "500 K": 0.996, "600 K": 1.02}}, "dielectric_response": {"method": "Perturbation theory in r²SCAN+rVV10 by our DFT code, on a shifted 2×2×2 mesh, with the ions' part from the harmonic modes at Γ. One soft mode can dominate that part in a cell.", "known_error": "These weren't themselves checked against measurements. In 356 oxide cells both constants were a median 2% above those of a method in VASP, whose static constant erred by about 25% against measured oxides. That one was 1.6 to 1.8 times too high for five of nine films with much La or Zr, and only 0.4 to 0.6 of the four highest measured constants, those of Nb₂O₅, SrTa₂O₆, LaLuO₃ and a bismuth borate.", "electronic_dielectric_constant": 4.29, "static_dielectric_constant": 19.8, "mean_born_charges_e": {"Hf": 5.0, "O": -2.46, "Si": 3.67}}, "run_times": ["r²SCAN+rVV10 relaxation, perturbation theory with a field and Allen–Feldman sums in our DFT code (99 atoms): 946 s on 16 vCPUs (AMD EPYC)."]}